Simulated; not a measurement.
{"formula": "Zr3Rh4Sn", "space_group": "Pm", "property": "orbital make-up of the electronic states", "method": {"name": "r²SCAN, with Löwdin's projections of the states", "program": "our DFT code", "known_error": "In our tests on 61 crystals, our DFT code and VASP agreed within 0.05 eV on a centre and 1 point on a share nine times in ten, but another choice of orbitals often changes a share by 10 to 60% of itself, and typically moves a centre by 0.1 eV, or by 0.3 for an early metal's d and 0.7 for a metal's p."}, "notes": ["Our DFT code projects the states on free atoms' orbitals, made orthogonal by Löwdin's method, and our own script averages over energy, so counts and shares are approximate.", "A shell's centre is the mean energy of the middle 80% of its filled states, over all its element's atoms, and its marks are the means around their 10% and 90% points. Its count includes its share of the bonds, so a formally empty shell has one too.", "Energies are from the Fermi level, and states are counted down to −12 eV, or −17 for Zr 4d, Sn 5s and Sn 5p. A shell may have gaps between its marks, so its centre is a mean and needn't be a level. Weight in a distant band can pull a mark far out, and the centre too.", "Densities of states are of both spins, and are converged to about 5%, except beside narrow peaks and in dips. Those at the Fermi level are averaged over about 0.1 eV, so beside a steep edge they take in its tail.", "The rest of the states lies in shells that aren't named, such as most elements' outer s, or in no orbital, as between the atoms. Most metals' empty p shells aren't projected on, so their neighbours' counts and shares take in part of that weight.", "These states are calculated without spin–orbit coupling, which would split Sn 5p."], "structure": {"cell": {"a": 5.351, "b": 4.447, "c": 5.995, "beta": 90.05}, "sites": [["Zr", "1a", 0, 0, 0], ["Zr", "1a", 0.2436, 0, 0.5018], ["Zr", "1b", 0.5137, 0.5, 0.8484], ["Rh", "1a", 0.5238, 0, 0.1173], ["Rh", "1a", 0.7128, 0, 0.6231], ["Rh", "1b", 0.044, 0.5, 0.7167], ["Rh", "1b", 0.1952, 0.5, 0.2148], ["Sn", "1b", 0.7146, 0.5, 0.3467]], "relaxed_in": "r²SCAN", "starting_structure": "a calculated one from the Open Quantum Materials Database"}, "values": {"filled_shells": {"Zr 4d": {"electrons_per_atom": 2.9, "centre_eV": -2.64, "lower_mark_eV": -4.6, "upper_mark_eV": -0.4}, "Rh 4d": {"electrons_per_atom": 8.4, "centre_eV": -2.82, "lower_mark_eV": -4.3, "upper_mark_eV": -1.3}, "Sn 5s": {"electrons_per_atom": 1.3, "centre_eV": -8.38, "lower_mark_eV": -9.1, "upper_mark_eV": -3.6}, "Sn 5p": {"electrons_per_atom": 2.8, "centre_eV": -3.62, "lower_mark_eV": -5.3, "upper_mark_eV": -0.7}}, "states_at_the_fermi_level_per_eV_per_atom": 0.52, "mean_states_per_eV_per_atom_in_ranges_from_the_fermi_level": {"−1.5 to 0 eV": 0.66, "−0.3 to 0 eV": 0.65, "0 to 0.3 eV": 0.66, "0 to 1.5 eV": 0.61}, "shares_at_the_fermi_level_percent": {"Zr 4d": 47, "Rh 4d": 28, "Sn 5p": 7, "Sn 5s": 1, "the rest": 17}, "states_at_the_fermi_level_per_eV_per_atom_of_its_element": {"Zr 4d": 0.65, "Rh 4d": 0.29, "Sn 5s": 0.033, "Sn 5p": 0.29}}, "ground_state": {"method": "r²SCAN", "program": "our DFT code", "energy_above_hull_meV_per_atom": 85, "magnetic_order": "none"}, "notes_on_the_results": {"notes": ["Within 1.5 eV of the Fermi level the density of states, per eV and atom and averaged over about 0.1 eV, is highest (1.03) at the lower end of that range. Within 1.5 eV of the Fermi level it is lowest (0.26) at +0.90 eV."]}, "run_times": {"this_property": ["Our DFT code, r²SCAN single point with density of states (8 atoms, 336 k-points, 1,980-point k-mesh for the density of states): 60 s on 16 vCPUs (AMD EPYC)."]}}